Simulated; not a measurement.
{"formula": "Na2PdSnF8", "space_group": "P-1", "property": "refractive index and optical absorption", "method": {"name": "r²SCAN by independent particles, moved to HSE06's gap, without excitons, local fields, phonons or spin–orbit coupling", "program": "dft", "known_error": "In our tests on 54 crystals with direct gaps over 1.2 eV, it missed the refractive index measured below the gap by 3% on average, while Abbe numbers were about a quarter too high, and absorption near the edge was often only half the measured."}, "notes": ["If this gap lies between the filled and the empty d levels of Pd, excitations within that shell can absorb light far below it.", "The onsets share the error of HSE06's gap. We have no test on such crystals, and in our tests on nine compounds of Pd, Pt or Ir without moments, none an oxide, fluoride or chloride, HSE06 missed the measured gap by 0.3 eV on average, either way.", "Coordinates of k are in the reciprocal axes of the conventional cell.", "The remaining notes are on the crystal's structure and ground state.", "In our tests on compounds of Rh, Ir, Pd, Pt or Au with oxygen or a halogen, the gap in r²SCAN was typically 30 to 50% narrower than HSE06's, which may itself be too wide."], "caution": "Some of these results are doubtful; see the notes after them.", "values": {"refractive_index_at_long_wavelengths": 1.47, "electronic_permittivity": 2.18, "refractive_index_at_589_nm": 1.49, "refractive_index_at_589_nm_by_polarisation": {"at 44° from b": 1.43, "at 26° from c": 1.49, "at 44° from a": 1.54}, "birefringence_at_long_wavelengths": 0.099, "birefringence_at_589_nm": 0.108, "abbe_number": 49, "onset_of_direct_absorption_at_1_per_μm_eV": 3.71, "onset_above_band_gap_eV": 0.08, "onset_of_direct_absorption_at_10_per_μm_eV": 6.96, "direct_absorption_at_589_nm_per_μm": 0, "efficiency_of_an_ideal_solar_cell_0.5_μm_thick_by_direct_absorption_percent": 0.5}, "structure": {"cell": {"a": 4.934, "b": 4.993, "c": 6.989, "alpha": 85.09, "beta": 86.94, "gamma": 85.91}, "sites": [["Na", "2i", 0.4743, 0.4857, 0.7554], ["Pd", "1a", 0, 0, 0], ["Sn", "1b", 0, 0, 0.5], ["F", "2i", 0.1353, 0.1607, 0.7341], ["F", "2i", 0.1603, 0.2721, 0.3235], ["F", "2i", 0.3028, 0.7285, 0.9962], ["F", "2i", 0.3311, 0.7601, 0.4867]], "relaxed_in": "r²SCAN", "starting_structure": "a calculated one from the Alexandria database"}, "ground_state": {"method": "r²SCAN", "program": "dft", "energy_above_hull_meV_per_atom": 57, "magnetic_order": "none"}, "notes_on_the_results": {"notes": ["Every transition is moved up by 1.93 eV, which makes the least direct gap 3.68 eV, as in HSE06. The band gap in HSE06 is 3.63 eV, and without phonons nothing is absorbed between the two.", "The transition across r²SCAN's least direct gap, at the zone-boundary point k = (0.5, 0.5, 0), is forbidden or nearly so: its Kane energy 2|p|²/m is under 0.01 eV. No transition at that point up to 3.0 eV higher has a mean Kane energy of 1 eV.", "The polarisations' onsets lie close together: their spread, from where one reaches 1 per μm to where all do, is 0.08 eV.", "Up to 11 eV, the mean ε₂, smoothed by 0.1 eV, has peaks of 2.0 at 7.1 eV, 1.7 at 8.7 eV and 1.1 at 10.3 eV.", "The shift exceeds the gap that it corrects, so the strength of the absorption near the edge is uncertain.", "Spin–orbit coupling, which is left out, narrows the least direct gap by 0.07 eV, and may move the onsets by as much."]}, "run_times": {"this_property": ["HSE06 single point with band energies (12 atoms, 60 k-points, bands at 7 k-points): 20 s on 16 vCPUs (Intel Xeon).", "r²SCAN single point with independent-particle optics (12 atoms, 96 k-points, 24-point k-mesh for the optics, 95 bands, k·p interpolation between the k-points): 57 s on 4 vCPUs (Intel Xeon).", "r²SCAN single point with independent-particle optics (12 atoms, 96 k-points, 1 k-point for the optics, 23 empty bands): 38 s on 4 vCPUs (Intel Xeon).", "Together these used 12 vCPU-minutes."]}}